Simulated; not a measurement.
{"formula": "Nb4AlC3", "space_group": "P6_3/mmc", "property": "the elastic constants, and the bulk, shear and Young's moduli, in a hybrid", "method": {"name": "small strains in a hybrid, starting from the crystal as relaxed in r²SCAN0", "program": "dft", "run_in": "r²SCAN0", "as_run": ["The DFT code strained the relaxed crystal in r²SCAN0. Its stresses are corrected for a coarse k-mesh by runs of r²SCAN. r²SCAN has next to no gap there, so that correction is rough. With unscreened exchange a metal's shear constants may be further off."], "in_general": "The crystal is strained slightly along each independent direction, in the hybrid that relaxed it and its own magnetic order. Each cell's atoms are relaxed on a coarse k-mesh, and r²SCAN's change of stress on a fine one corrects for that, except in a magnetic or correlated insulator, or where a strain nearly closes r²SCAN's gap. The moduli are Hill's means at 0 K. The DFT code relaxes the crystal and each strained cell's atoms, and gives the stresses. Our own scripts combine them and fit the constants.", "caveats": ["Those differ slightly, which adds to the error of any difference between the runs, and can by itself fail a check."]}, "caution": "Some of these results are doubtful; see the notes after them.", "structure": {"cell": {"a": 3.126, "c": 24.109}, "sites": [["Nb", "4e", 0, 0, 0.1568], ["Nb", "4f", "1/3", "2/3", 0.0554], ["Al", "2c", "1/3", "2/3", 0.25], ["C", "2a", 0, 0, 0], ["C", "4f", "1/3", "2/3", 0.6081]], "relaxed_in": "r²SCAN0", "starting_structure": "a calculated one from the Materials Project"}, "values": {"bulk_modulus_in_GPa": 243, "shear_modulus_in_GPa": 166, "Young's_modulus_in_GPa": 406}, "notes_on_the_results": {"notes": ["The DFT code strained the relaxed crystal in r²SCAN0. Its stresses are corrected for a coarse k-mesh by runs of r²SCAN. r²SCAN has next to no gap there, so that correction is rough. With unscreened exchange a metal's shear constants may be further off.", "Elastic constants in GPa (atoms relaxed under strains of about 2%, x along a and y in the plane of a and b): C₁₁ = 478, C₁₂ = 131, C₁₃ = 151, C₃₃ = 375, C₄₄ = 184.", "A polycrystal, by Hill's mean: bulk modulus 243 GPa, shear modulus 166 GPa, Young's modulus 406 GPa, Poisson's ratio 0.22.", "A strain moves atoms by up to 0.06 Å, so a constant may depend on the strain's size.", "With 162 k-points on the coarse mesh in place of 64, the bulk and shear moduli are 243 and 161 GPa, and single strains' stiffnesses move by up to 8%.", "Held at the hybrid's lattice and not its own, and with its atoms relaxed, r²SCAN gives a bulk modulus of 245 GPa and a shear modulus of 161 GPa."], "on_the_method": {"caveats": ["With 162 k-points on the coarse mesh in place of 64, the bulk and shear moduli are 243 and 161 GPa, and single strains' stiffnesses move by up to 8%."]}}, "run_times": {"this_calculation": ["r²SCAN relaxation in a fixed cell for the elastic constants, 5 runs (16 atoms, 972 k-points): from 17 s (5 steps) to 87 s (6 steps) on 16 vCPUs, summing to 4.9 min.", "r²SCAN0 relaxation in a fixed cell for the elastic constants, 4 runs (16 atoms, 64 k-points): from 1.8 min to 6.7 min (both of those: 5 steps) on 16 vCPUs, summing to 14 min.", "r²SCAN single point for the elastic constants, 8 runs (16 atoms): from 5 s (64 k-points) to 12 s (162 k-points) on 4 vCPUs (AMD EPYC), summing to 63 s.", "r²SCAN single point for the elastic constants, 4 runs (16 atoms, 972 k-points): 4 to 15 s each on 16 vCPUs (AMD EPYC), summing to 35 s.", "r²SCAN0 single point for the elastic constants, 4 runs (16 atoms, 162 k-points): 57 s to 4.6 min each on 16 vCPUs (AMD EPYC), summing to 9.9 min.", "Together these used 8.0 vCPU-hours."]}}